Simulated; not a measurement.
{"formula": "DyVO4", "space_group": "I4_1/amd", "property": "band gap", "method": {"name": "HSE06, without phonons or spin–orbit coupling", "program": "our DFT code"}, "notes": ["Real 4f levels can lie within the gap, and absorb light below it.", "The remaining notes are on the crystal's structure and ground state.", "Dy is calculated as trivalent, with its 4f electrons held in the core, so their moment and levels are left out. Its PAW file is pslibrary's, regenerated with an added f projector that was set by agreement with VASP."], "caution": "The crystal's structure or ground state is in some doubt; see the notes after the results.", "values": {"band_gap_eV": 4.49, "gap_type": "direct", "valence_top_at": "Γ", "conduction_bottom_at": "Γ", "least_direct_gap_eV": 4.49}, "measured": ["The measured optical gap is about 3.72 eV, at an unstated temperature, by diffuse reflectance, on a polycrystal, taken here to be of the form with space group I4_1/amd (Robinson et al., The Journal of Physical Chemistry C, 2019). The calculation holds the 4f electrons of Dy in the core, and so leaves out their levels, which may set a measured gap.", "A measured optical gap includes the effect of vibrations, which usually narrow it, by as much as 1 eV in the widest gaps. The exciton's binding lowers it too, and only some calculations include that. It can lie above a calculated one where the gap is indirect or forbidden, or where it is read from a Tauc plot, which depends on the kind of transition that is assumed.", "Measured: band gap 3.65 eV (powder, diffuse reflectance)."], "structure": {"origin_choice": 2, "cell": {"a": 7.122, "c": 6.269}, "sites": [["Dy", "4a", 0, 0.75, 0.125], ["V", "4b", 0, 0.25, 0.375], ["O", "16h", 0, 0.066, 0.2008]], "relaxed_in": "r²SCAN", "starting_structure": "a measured one from the Crystallography Open Database"}, "ground_state": {"method": "r²SCAN", "program": "our DFT code", "energy_above_hull_meV_per_atom": 0, "band_gap_eV": 3.34, "magnetic_order_without_4f_moments": "none"}, "notes_on_the_results": {"notes": ["The remaining notes are on the crystal's structure and ground state.", "Learned potentials relaxed some other structures of this formula and put them higher, and DFT didn't calculate them, so one may still be lower."], "on_the_method": {"known_error": "In our tests on 35 oxides of early transition metals to which it gave over 4 eV, HSE06's gap was always wider than the measured one, mostly an edge of absorption, by 1.0 eV on average."}}, "run_times": {"this_property": ["Our DFT code, HSE06 single point with band energies (12 atoms, 32 k-points, bands at 1 k-point): 18 s on 16 vCPUs (AMD EPYC)."]}}